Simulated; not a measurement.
{"formula": "Y2(SO4)3", "space_group": "R-3c", "property": "spin–orbit splittings at the band edges", "method": {"name": "r²SCAN with spin–orbit coupling", "program": "dft", "known_error": "In our tests on 11 semiconductors with no atom heavier than tellurium, r²SCAN's split-off energies were typically 5% under the measured ones (in Carrier and Wei, arXiv:cond-mat/0403409), while its gaps are usually too narrow, and its spin splittings have had only one test against measurement (Sakano et al., arXiv:1205.3005)."}, "notes": ["The bands, and so the gap, were made self-consistent with spin–orbit coupling, with no atom moved.", "The crystal has an inversion, which with time reversal keeps every level twofold, so no band's spins are split.", "Coordinates of k are in the reciprocal axes of the conventional cell.", "The remaining notes are on the crystal's structure and ground state.", "The gap in r²SCAN is typically 20 to 30% too narrow, by our tests."], "structure": {"cell": {"a": 9.214, "c": 23.754}, "sites": [["Y", "12c", 0, 0, 0.1435], ["S", "18e", 0.2844, 0, 0.25], ["O", "36f", 0.0284, 0.2072, 0.2001], ["O", "36f", 0.0308, 0.2159, 0.9078]], "relaxed_in": "r²SCAN", "starting_structure": "a calculated one from the Materials Cloud three-dimensional crystals database, as copied in the data set Massive Atomic Diversity"}, "values": {"r²SCAN_gap_without_the_coupling_eV": 6.58, "r²SCAN_gap_with_the_coupling_eV": 6.58, "valence_top_at": "Γ", "conduction_bottom_at": "near k = (0.23, 0.23, 0)", "valence_spin_splitting_meV": 0, "valence_spin_splitting_coefficient_α_eV_Å": 0, "conduction_spin_splitting_meV": 0, "conduction_spin_splitting_coefficient_α_eV_Å": 0}, "ground_state": {"method": "r²SCAN", "program": "dft", "energy_above_hull_meV_per_atom": 0, "magnetic_order": "none"}, "notes_on_the_results": {"notes": ["Without the coupling, neither edge is a threefold level that lies clear of the other bands, so no split-off energy is given."]}, "run_times": {"this_property": ["r²SCAN+SOC single point with band energies (34 atoms, 16 k-points, with a search for the band edges over many further k-points): 12 min on 16 vCPUs (AMD EPYC)."]}}